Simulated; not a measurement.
{"formula": "NaH2AsO4·H2O", "space_group": "P2_12_12_1", "property": "orbital make-up of the electronic states", "method": {"name": "r²SCAN, with Löwdin's projections of the states", "program": "our DFT code", "known_error": "In our tests on 61 crystals, our DFT code and VASP agreed within 0.05 eV on a centre and 1 point on a share nine times in ten, but another choice of orbitals often changes a share by 10 to 60% of itself, and typically moves a centre by 0.1 eV, or by 0.3 for an early metal's d and 0.7 for a metal's p."}, "notes": ["Our DFT code projects the states on free atoms' orbitals, made orthogonal by Löwdin's method, and our own script averages over energy, so counts and shares are approximate.", "A shell's centre is the mean energy of the middle 80% of its filled states, over all its element's atoms, and its marks are the means around their 10% and 90% points. Its count includes its share of the bonds, so a formally empty shell has one too.", "What a shell has below the lowest energy that is counted, as in the 2s bands of N, O and F, is left out, so its count can be short.", "Energies are from the valence-band top, and states are counted down to −12 eV, or −17 for As 4s. A shell may have gaps between its marks, so its centre is a mean and needn't be a level. Weight in a distant band can pull a mark far out, and the centre too.", "The shares of the highest filled and the lowest empty state are means over any states that are degenerate with them. Those within 0.3 eV can differ, since a flatter band nearby can outweigh that state.", "The remaining notes are on the crystal's structure and ground state.", "The gap in r²SCAN is typically 20 to 30% too narrow, by our tests."], "caution": "Some of these results are doubtful; see the notes after them.", "structure": {"cell": {"a": 5.114, "b": 8.41, "c": 10.295}, "sites": [["Na", "4a", 0.0768, 0.0948, 0.0915], ["H", "4a", 0.0408, 0.5076, 0.8012], ["H", "4a", 0.0565, 0.4487, 0.0492], ["H", "4a", 0.1402, 0.8835, 0.3499], ["H", "4a", 0.179, 0.2684, 0.3922], ["As", "4a", 0.0838, 0.3051, 0.6588], ["O", "4a", 0.0721, 0.8648, 0.4373], ["O", "4a", 0.172, 0.3929, 0.5211], ["O", "4a", 0.1759, 0.4202, 0.7896], ["O", "4a", 0.1975, 0.1229, 0.6856], ["O", "4a", 0.2452, 0.1971, 0.3219]], "relaxed_in": "r²SCAN", "starting_structure": "a calculated one from the Open Quantum Materials Database"}, "values": {"filled_shells": {"H 1s": {"electrons_per_atom": 0.4, "centre_eV": -5.86, "lower_mark_eV": -7.7, "upper_mark_eV": -3.0}, "As 4s": {"electrons_per_atom": 0.6, "centre_eV": -8.3, "lower_mark_eV": -8.8, "upper_mark_eV": -5.8}, "As 4p": {"electrons_per_atom": 1.2, "centre_eV": -4.25, "lower_mark_eV": -6.6, "upper_mark_eV": -2.1}, "O 2p": {"electrons_per_atom": 5.0, "centre_eV": -2.24, "lower_mark_eV": -6.3, "upper_mark_eV": -0.2}}, "shares_within_0.3_eV_of_the_valence_band_top_percent": {"O 2p": 98, "the rest": 1}, "shares_within_0.3_eV_of_the_conduction_band_bottom_percent": {"As 4s": 19, "O 2p": 19, "H 1s": 12, "the rest": 50}, "shares_of_the_highest_filled_state_percent": {"O 2p": 99, "the rest": 1}, "shares_of_the_lowest_empty_state_percent": {"As 4s": 18, "O 2p": 16, "H 1s": 12, "the rest": 54}}, "ground_state": {"method": "r²SCAN", "program": "our DFT code", "energy_above_hull_meV_per_atom": 0, "magnetic_order": "none"}, "notes_on_the_results": {"notes": ["The rest of the states lies in shells that aren't named, such as most elements' outer s, or in no orbital, as between the atoms. At the conduction-band bottom it is so large that the named shells are a poor description. Most metals' empty p shells aren't projected on, so their neighbours' counts and shares take in part of that weight."]}, "run_times": {"this_property": ["Our DFT code, r²SCAN single point with density of states (44 atoms, 45 k-points, 462-point k-mesh for the density of states): 1.7 min on 16 vCPUs (AMD EPYC)."]}}